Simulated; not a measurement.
{"formula": "Sc12HfIn3", "space_group": "P4/mmm", "property": "magnetic ground state among collinear orders", "method": {"name": "r²SCAN", "program": "dft", "known_error": "On metals with no moment on V to Ni or in an f shell in our tests, it told rightly whether a magnet has a net moment or is an antiferromagnet in 4 of 7, gave moments to 7 of 18 that have no magnetic order, and made weak magnets' moments several times too large. Its competing phases and elements may have used any of our builds. Put on one zero, their energies agreed within 0.13 meV per atom in nine of ten, but about one magnetic run in fifty ended in another state."}, "notes": ["The moments are spins alone, and a site's is that within a sphere whose radius is about 0.4 of its atom's shortest bond.", "A label such as Sc1 counts that element's sites, in the structure's order.", "The values with spin–orbit coupling rest on a further run, with no atom moved and the spins started along c. All the others leave it out.", "The polarisation is averaged over about 0.1 eV.", "r²SCAN can give a metal moments that are too large, or that the real one lacks, and can choose the wrong order."], "caution": "Some of these results are doubtful; see the notes after them.", "values": {"magnetic_order": "ferromagnetic", "kind_of_order_is_decided_in_this_method": false, "net_moment_μB_per_formula_unit": 5.57, "magnetisation_T": 0.17, "site_moments_μB": {"Sc1": -0.18, "Sc2": 0.44, "Sc3": 0.49, "Sc4": 0.19, "Sc5": 0.47, "Hf": 0.18, "In1": -0.06, "In2": -0.06}, "spin_polarisation_at_fermi_level_percent": 34, "with_spin_orbit": {"sizes_of_spin_moments_μB": {"Sc": {"from": 0.17, "to": 0.48}, "Hf": 0.18}, "net_spin_moment_μB_per_formula_unit": 5.57}, "without_it_on_the_same_k_points": {"sizes_of_spin_moments_μB": {"Sc": {"from": 0.18, "to": 0.49}, "Hf": 0.19}, "net_spin_moment_μB_per_formula_unit": 5.66}, "list_of_orders": [{"order": "parallel spins", "energy_meV_per_magnetic_atom": 0}, {"order": "spins opposed in none of the Sc2–Sc5 pairs at 3.20 Å, none of the Sc4–Sc4 pairs at 3.21 Å and all at 4.56 Å (0.4 μB on only 11/12 of the Sc and no moment on Hf)", "energy_meV_per_magnetic_atom": 0.9}, {"order": "spins opposed in all of the Sc2–Sc5 pairs at 3.20 Å, all of the Hf–Sc1 pairs at 3.21 Å, none of the Sc4–Sc4 pairs at 3.21 Å and none at 4.56 Å", "energy_meV_per_magnetic_atom": 3.2}]}, "structure": {"cell": {"a": 4.538, "c": 18.189}, "sites": [["Sc", "1a", 0, 0, 0], ["Sc", "1b", 0, 0, 0.5], ["Sc", "2g", 0, 0, 0.2544], ["Sc", "4i", 0, 0.5, 0.1253], ["Sc", "4i", 0, 0.5, 0.3757], ["Hf", "1c", 0.5, 0.5, 0], ["In", "1d", 0.5, 0.5, 0.5], ["In", "2h", 0.5, 0.5, 0.2518]], "relaxed_in": "r²SCAN", "starting_structure": "a calculated one from the Alexandria database"}, "ground_state": {"method": "r²SCAN", "program": "dft", "energy_above_hull_meV_per_atom": 44}, "notes_on_the_results": {"notes": ["By their coarse meshes of k-points, the list's energies can be several meV off.", "The magnetic order is undecided, since the lowest states are too close to rank with confidence. One of them has opposed spins and no net moment, and the values are for another.", "This is the lowest state found from 83 collinear starts. The list's distances and energies, per magnetic atom, are from rougher runs with fewer k-points, on the structure relaxed from parallel spins. With the full k-points, and relaxed only where that promised a gain, the best other state lies 1.0 meV per magnetic atom higher. The list leaves out further states, from +5.9 up. The atoms that count as magnetic here are 7/12 of the Sc."]}}